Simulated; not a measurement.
{"what": "the In 3d, Ga 2p and O 1s XPS lines at a defect", "defect": "a vacancy of As", "place": "1.9 Å into the In₀.₅Ga₀.₅As from interface 2, the lower cation-terminated (001) face of In₀.₅Ga₀.₅As under Al₂O₃", "stack": "Al₂O₃ on cation-terminated In₀.₅Ga₀.₅As(001)", "series": ["XPS lines: the As vacancy in a stack of Al₂O₃ on cation-terminated In₀.₅Ga₀.₅As(001), by its depth at interface 2, the lower cation-terminated (001) face of In₀.₅Ga₀.₅As under Al₂O₃"], "model": "The clean cell has 262 atoms and is 11.8 × 11.7 Å in the plane. It repeats 19 Å of In₀.₅Ga₀.₅As and 13 Å of amorphous Al₂O₃, with no vacuum. The cell is a periodic stack of 19 Å of In₀.₅Ga₀.₅As(001), at its own r²SCAN lattice in the plane, and 13 Å of amorphous Al₂O₃, of about 3.2 g/cm³. The alloy is ordered, with In and Ga in alternate planes that are normal to the interface. The channel's two faces have 19 In–O, 14 Ga–O and 2 Ga–H bonds. The film has just enough oxygen to close every shell. The learned potentials NEP89 and PET-MAD melted the film and cooled it over about 140 ps, with restraints that kept the faces' chosen bonds, the layers and a small dipole, and kept it from crystallising. It was chosen from several such quenches for a clean gap and a weak field in the channel, in r²SCAN. r²SCAN made and undid 12 defects in it, to let it settle, and relaxed its atoms and its period. A real interface has many local structures, and this is only one model. The disorder of so small a cell leaves a built-in field of about 0.5 V/nm in the film, in HSE06, which shifts its levels with depth.", "method": "XPS binding energies by ΔSCF in VASP 6.6.1, with plane waves to 420 eV and PAW potentials, in the screened hybrid HSE06, the meta-GGA r²SCAN and the GGA PBEsol, each self-consistent. A binding energy is the total energy with one core electron taken from one atom, less the ground state's, with the atoms held. The valence electrons relax about the hole. The hole is spherical and has no spin, and the other core electrons are frozen, so there are no multiplets, spin–orbit splittings, satellites or widths. The structures were relaxed beforehand in our DFT code's HSE06. The runs have the one k-point (¼, ¼, ¼). The electron leaves the cell, and the hole's periodic images are removed by this study's own solution of Komsa and Pasquarello's model, with the layers' calculated optical permittivities. That leaves a lone hole at its nearest interface, with the thick layer on each side going on for ever, and with any layer of under 8.5 Å between them as it is. No layer has free carriers. The defect has the lowest form that a search found near its site, from starts that were built by rule or proposed by learned potentials. It's named as it was built, and its bonds show what it became. Only a few of the added and near atoms have a hole. Most near ones were picked for a bond to an added atom or for the largest change of their potential in our DFT code, so they aren't typical. Each charge has the spin that a search for lower electronic states found in our DFT code, and keeps it with the hole. Of the charges that stayed at the defect, those given are up to three that HSE06 has lowest as the Fermi level crosses the gap of In₀.₅Ga₀.₅As, with the one at its top, and the neutral one of a bare O vacancy. None under −4 was tried, and those over +4 only for some impurities and added protons. The defect's own images are removed by that model too, with static permittivities, and its cell is lined up with the clean stack at the far atoms. The PAW files are Al_GW, As_GW, Ga_d, H, In_d and O. VASP's warning from BRMIX comes once, as a charged cell's run starts from neutral atoms' densities, and is harmless there. Where mixing didn't settle, a run went on by direct minimisation, and any error from FEXCP is that first try's.", "known_errors": "Against measurements, this study's HSE06 values (r²SCAN's at metals) were off on average by 0.32 eV (28.4%) in 55 shifts of atoms at interfaces or defects (with the right sign in 50 of the 51 of 0.3 eV or more), 0.33 eV (12.1%) in 16 shifts between layers (with the right sign in 16 of the 16 of 0.3 eV or more) and 0.42 eV (42% of a typical shift of 1 eV) in 38 lines counted from another element's or from a metal's Fermi level. Our marks are 25% with nine right signs in ten for each of the first two groups, and 0.5 eV for the third. By those, the first misses. Without GeO₂'s values, whose miss led us to change Ge's PAW file, the first group was 0.29 eV (26.6%) off, and the first misses. 49 more measured values have no calculated one. A measured peak's assignment to a bonding is itself often inferred, and some were measured on another shell, as Ga's and Ge's 3d. Of the shifts in the first two groups, In's 2 were 0.20 eV (41%) off, too small; Ga's 6 were 0.39 eV (55%) off, too small; O's 12 were 0.50 eV (32.1%) off. As a test of the frozen core, HSE06's shifts between gas molecules were set against all-electron ΔSCF in PySCF: In 3d was, in one shift, within 0.01 eV (1%); Ga 2p was, on average over 2 shifts, 0.08 eV (5%) too large; O 1s was, on average over 15 shifts, 0.02 eV (1%) off. In r²SCAN, a cell of twice the area moved six shifts in three clean stacks by up to 0.04 eV (4% of a shift of 1 eV), and a 4 × 4 mesh of k-points by up to 0.01. A shift between two layers includes this model's interface dipole. Its error can only be judged from the band offsets, which have the functional's own error too. In our DFT code's HSE06 its barrier for holes from In₀.₅Ga₀.₅As into amorphous Al₂O₃, as a mean over its interfaces, is 0.50 eV (19%) under one laboratory's measurement. Over this study's defects the size checks average 0.02, 0.03 and 0.07 eV at charges 0, ±1 and ±2 (about 9, 3 and 6% of the initial-state changes), though far-reaching forms have none. At ±3 and ±4, where few have one, the correction for the defect's images averages 0.4 eV (25%). No higher charge has one, so those are the least sure. ", "notes": ["With the defect in charge +3, the stack's own bond Ga2–H122 has broken; 4 bonds beyond the defect's own atoms have formed or broken, so the changes include a rearrangement of the stack.", "No value is given where it wasn't run, as r²SCAN's hole had drawn electrons into an empty level. That is so in HSE06 for In21 in charge +3.", "No value is given where the hole pulls an empty level under the filled ones, and draws electrons into it, which sudden photoemission need not do. That is so in r²SCAN and PBEsol for In21 in charge +3."], "conventions": "A shift is positive where the binding energy is higher, and counts from a layer's mean line in the clean stack: In 3d and Ga 2p from that of the In₀.₅Ga₀.₅As and O 1s from that of the amorphous Al₂O₃. A mean line is that of the layer's regular inner atoms, with their mean initial state and the mean screening of up to three of them. A shift's initial-state part is that of the core's Kohn–Sham level in the ground state, and its final-state part is the rest, which comes from how the hole is screened. Each binding energy is calculated as a difference from the same line in a gas, and put on an absolute scale by the measured O 1s at 539.9 eV in H₂O (as given in Huang, J. Chem. Theory Comput., 20, 7990, 2024). A shift uses no measured value. The valence edge of In₀.₅Ga₀.₅As is its bulk's, at the layer's middle in the clean stack, in each functional's own bands, and a crystal's includes spin–orbit coupling. Its distance from this cell's last filled level is our DFT code's, with r²SCAN's for PBEsol. A measurement from the Fermi level is higher by that level's height over the edge. An IAO charge is an atom's charge in our DFT code's intrinsic atomic orbitals, in HSE06, without the hole. Atoms keep their numbers in the clean stack. A depth counts from the plane that divides two layers, which an interface's own atoms can lie on either side of. Interface 1 is the upper cation-terminated (001) face of In₀.₅Ga₀.₅As under Al₂O₃. Interface 2 is the lower cation-terminated (001) face of In₀.₅Ga₀.₅As under Al₂O₃. Added atoms follow the last. A change is an atom's binding energy with the defect, less its own in the clean stack. Places in Å count from the defect's centre, with z across the layers. In the model of the images the defect is three Gaussian charges of either sign, at that centre and 4 Å above and below it, which add up to its own and are fitted to the far atoms' levels. A size check is what a cell of twice the area, relaxed again, would add to a line's initial-state part, going by the potential at that atom in our DFT code's HSE06. The values don't include it.", "mean_lines_of_the_clean_stack": [{"line": "In 3d", "layer": "In₀.₅Ga₀.₅As", "inner_atoms": 20, "of_which_a_hole_counts_in_the_mean": 1, "shift_eV": "the zero", "In 3d binding energy from the valence edge of In₀.₅Ga₀.₅As, less that of gaseous InCl₃ from the vacuum, eV": {"HSE06": -9.45, "r²SCAN": -9.23, "PBEsol": -8.98}, "standard_deviation_of_their_initial_state_shifts_in_PBEsol_eV": 0.03, "slope_of_the_layer's_initial_state_shifts_along_z_in_PBEsol_eV_per_nm": 0.04, "part of the line that is screening by the other layers, in the continuum model, eV": 0.02}, {"line": "Ga 2p", "layer": "In₀.₅Ga₀.₅As", "inner_atoms": 20, "of_which_a_hole_counts_in_the_mean": 1, "shift_eV": "the zero", "Ga 2p binding energy from the valence edge of In₀.₅Ga₀.₅As, less that of gaseous GaCl₃ from the vacuum, eV": {"HSE06": -9.54, "r²SCAN": -9.33, "PBEsol": -9.05}, "standard_deviation_of_their_initial_state_shifts_in_PBEsol_eV": 0.04, "slope_of_the_layer's_initial_state_shifts_along_z_in_PBEsol_eV_per_nm": 0.04, "part of the line that is screening by the other layers, in the continuum model, eV": 0.02}, {"line": "O 1s", "layer": "amorphous Al₂O₃", "inner_atoms": 50, "of_which_a_hole_counts_in_the_mean": 3, "shift_eV": "the zero", "O 1s binding energy from the valence edge of In₀.₅Ga₀.₅As, eV": {"HSE06": 530.66, "r²SCAN": 530.93, "PBEsol": 531.13}, "standard_deviation_of_their_initial_state_shifts_in_PBEsol_eV": 0.35, "slope_of_the_layer's_initial_state_shifts_along_z_in_PBEsol_eV_per_nm": -0.34, "part of the line that is screening by the other layers, in the continuum model, eV": -0.15}], "the_same_atoms_in_the_clean_stack": [{"atom": "In21", "place": "3.3 Å into the In₀.₅Ga₀.₅As from interface 2", "bonds_angstrom": {"As10": 2.638, "As26": 2.639, "As29": 2.645, "As13": 2.663}, "iao_charge": 0.25, "In 3d shift, eV": {"HSE06": 0.08, "r²SCAN": 0.07, "PBEsol": 0.06}, "parts_of_PBEsol's_shift_eV": {"initial_state": 0.02, "final_state": 0.04}}, {"atom": "Ga22", "place": "3.4 Å into the In₀.₅Ga₀.₅As from interface 2", "bonds_angstrom": {"As16": 2.434, "As30": 2.463, "As31": 2.523, "As13": 2.537}, "iao_charge": 0.12, "Ga 2p shift, eV": {"HSE06": -0.05, "r²SCAN": -0.05, "PBEsol": -0.05}, "parts_of_PBEsol's_shift_eV": {"initial_state": -0.09, "final_state": 0.04}}, {"atom": "O165", "place": "2.7 Å into the amorphous Al₂O₃ from interface 2", "bonds_angstrom": {"Al135": 1.732, "Al242": 1.82}, "bond_angles_degrees": [134], "iao_charge": -0.93, "O 1s shift, eV": {"HSE06": -1.39, "r²SCAN": -1.38, "PBEsol": -1.33}, "parts_of_PBEsol's_shift_eV": {"initial_state": -0.81, "final_state": -0.52}}], "with_the_defect": [{"charge": "+3", "net_spin_moment_mu_B": 0, "Fermi levels at which our DFT code's HSE06 has it lowest of the charges that stayed at the defect, in eV over the valence edge of In₀.₅Ga₀.₅As where that layer comes nearest, in a gap of 0.52 eV": [0.0, 0.11], "place": "1.9 Å into the In₀.₅Ga₀.₅As from interface 2", "new_bonds_angstrom": {"In5–H122": 1.78, "Al197–O249": 1.79}, "broken_bonds_angstrom": {"Ga2–H122": 4.25, "O126–Al197": 3.4, "O249–Al258": 2.51}, "atoms_with_a_hole": [{"atom": "In21", "which": "2.9 Å from the defect's centre", "place": "3.5 Å into the In₀.₅Ga₀.₅As from interface 2", "bonds_angstrom": {"As26": 2.574, "As10": 2.595, "As29": 2.607}, "bond_angles_degrees": [110, 115, 123], "iao_charge": 0.38, "size_check_eV": 0.05}, {"atom": "Ga22", "which": "3.3 Å from the defect's centre", "place": "3.9 Å into the In₀.₅Ga₀.₅As from interface 2", "bonds_angstrom": {"As16": 2.37, "As30": 2.394, "As31": 2.424}, "bond_angles_degrees": [116, 120, 121], "iao_charge": 0.24, "Ga 2p shift, eV": {"HSE06": 0.96, "r²SCAN": 0.83, "PBEsol": 0.74}, "parts_of_PBEsol's_shift_eV": {"initial_state": 0.85, "final_state": -0.11}, "change_eV": {"HSE06": 1.0, "r²SCAN": 0.88, "PBEsol": 0.79}, "parts_of_PBEsol's_change_eV": {"initial_state": 0.93, "final_state": -0.14}, "size_check_eV": -0.05}, {"atom": "O165", "which": "4.6 Å from the defect's centre", "place": "2.7 Å into the amorphous Al₂O₃ from interface 2", "bonds_angstrom": {"Al135": 1.727, "Al242": 1.829}, "bond_angles_degrees": [131], "iao_charge": -0.92, "O 1s shift, eV": {"HSE06": -0.73, "r²SCAN": -0.76, "PBEsol": -0.75}, "parts_of_PBEsol's_shift_eV": {"initial_state": -0.24, "final_state": -0.51}, "change_eV": {"HSE06": 0.66, "r²SCAN": 0.63, "PBEsol": 0.58}, "parts_of_PBEsol's_change_eV": {"initial_state": 0.57, "final_state": 0.01}, "size_check_eV": -0.26}], "near_atoms_angstrom": {"H122": [-1.16, -0.05, -0.48], "In5": [-1.51, -1.64, -1.2], "In21": [-1.92, 1.53, 1.63], "Ga6": [1.83, 1.58, -1.97], "O120": [0.27, -2.8, -1.48], "Ga22": [1.74, -1.88, 2.01], "O126": [2.64, 0.05, -2.4], "O117": [0.33, 2.41, -2.73], "As14": [2.69, 2.9, -0.07], "As29": [-0.03, 2.72, 2.98], "O125": [-1.5, -2.02, -3.22], "As16": [3.0, -2.78, 0.22], "As30": [2.72, -0.01, 3.14], "As10": [-3.07, 3.02, -0.15], "As12": [-3.15, -2.94, 0.35], "Al220": [0.06, -2.87, -3.26], "As31": [-0.02, -3.16, 3.07], "O165": [0.68, 0.32, -4.57]}, "PBEsol's initial-state changes of the near atoms' lines, with no hole, eV": {"In5 3d": 0.63, "In21 3d": 1.02, "Ga6 2p": 0.79, "O120 1s": 0.8, "Ga22 2p": 0.93, "O126 1s": -0.03, "O117 1s": 1.01, "As14 3d": 0.76, "As29 3d": 0.77, "O125 1s": 0.58, "As16 3d": 0.71, "As30 3d": 0.72, "As10 3d": 0.95, "As12 3d": 0.47, "Al220 2p": 0.54, "As31 3d": 0.63}}, {"charge": "+1", "net_spin_moment_mu_B": 0, "Fermi levels at which our DFT code's HSE06 has it lowest of the charges that stayed at the defect, in eV over the valence edge of In₀.₅Ga₀.₅As where that layer comes nearest, in a gap of 0.52 eV": [0.11, 0.52], "place": "1.9 Å into the In₀.₅Ga₀.₅As from interface 2", "new_bonds_angstrom": {"In5–Ga6": 2.74, "Ga6–O165": 2.0, "Al197–O249": 1.8}, "broken_bonds_angstrom": {"Ga6–As14": 3.95, "O126–Al197": 3.67, "O249–Al258": 2.53}, "atoms_with_a_hole": [{"atom": "In21", "which": "3.1 Å from the defect's centre", "place": "3.7 Å into the In₀.₅Ga₀.₅As from interface 2", "bonds_angstrom": {"As10": 2.566, "As29": 2.582, "As26": 2.584}, "bond_angles_degrees": [114, 119, 120], "iao_charge": 0.37, "In 3d shift, eV": {"HSE06": 0.73, "r²SCAN": 0.65, "PBEsol": 0.57}, "parts_of_PBEsol's_shift_eV": {"initial_state": 0.6, "final_state": -0.03}, "change_eV": {"HSE06": 0.65, "r²SCAN": 0.58, "PBEsol": 0.51}, "parts_of_PBEsol's_change_eV": {"initial_state": 0.57, "final_state": -0.06}, "size_check_eV": 0.05}, {"atom": "Ga22", "which": "3.2 Å from the defect's centre", "place": "3.9 Å into the In₀.₅Ga₀.₅As from interface 2", "bonds_angstrom": {"As16": 2.376, "As30": 2.397, "As31": 2.438}, "bond_angles_degrees": [118, 118, 122], "iao_charge": 0.24, "Ga 2p shift, eV": {"HSE06": 0.54, "r²SCAN": 0.47, "PBEsol": 0.42}, "parts_of_PBEsol's_shift_eV": {"initial_state": 0.46, "final_state": -0.04}, "change_eV": {"HSE06": 0.59, "r²SCAN": 0.52, "PBEsol": 0.47}, "parts_of_PBEsol's_change_eV": {"initial_state": 0.55, "final_state": -0.08}, "size_check_eV": 0.02}, {"atom": "O165", "which": "4.4 Å from the defect's centre", "place": "2.5 Å into the amorphous Al₂O₃ from interface 2", "bonds_angstrom": {"Al135": 1.752, "Al242": 1.906, "Ga6": 1.997}, "bond_angles_degrees": [91, 134, 136], "iao_charge": -0.86, "O 1s shift, eV": {"HSE06": -0.52, "r²SCAN": -0.54, "PBEsol": -0.51}, "parts_of_PBEsol's_shift_eV": {"initial_state": 0.3, "final_state": -0.81}, "change_eV": {"HSE06": 0.87, "r²SCAN": 0.85, "PBEsol": 0.82}, "parts_of_PBEsol's_change_eV": {"initial_state": 1.11, "final_state": -0.29}, "size_check_eV": -0.03}], "near_atoms_angstrom": {"In5": [-1.27, -1.26, -1.38], "Ga6": [0.61, 0.41, -2.47], "In21": [-1.89, 1.77, 1.79], "O120": [0.3, -2.84, -1.52], "Ga22": [1.82, -1.76, 2.02], "O126": [2.34, -0.17, -2.48], "O117": [0.03, 2.28, -2.72], "As14": [2.49, 2.91, -0.04], "As12": [-2.97, -2.66, 0.26], "As16": [2.99, -2.78, 0.23], "H122": [-3.53, 0.58, -2.04], "As30": [2.81, 0.14, 3.1], "O125": [-1.52, -2.15, -3.29], "As29": [0.05, 2.89, 3.07], "In7": [-1.02, 3.84, -1.66], "As31": [0.03, -3.04, 3.08], "As10": [-3.11, 3.05, -0.06], "O165": [0.21, 0.28, -4.42]}, "PBEsol's initial-state changes of the near atoms' lines, with no hole, eV": {"In5 3d": 0.01, "Ga6 2p": -0.57, "In21 3d": 0.57, "O120 1s": 0.04, "Ga22 2p": 0.55, "O126 1s": -1.25, "O117 1s": -0.12, "As14 3d": -0.32, "As12 3d": 0.14, "As16 3d": 0.32, "As30 3d": 0.27, "O125 1s": -0.14, "As29 3d": 0.3, "In7 3d": 0.1, "As31 3d": 0.25, "As10 3d": 0.25}}], "agreement_of_the_functionals_on_the_changes": {"margin": 0.1, "all methods": {"on_each_atom's_sign": {"agree": 5, "disagree": 0}, "on_each_pair's_order": {"agree": 6, "disagree": 0, "too_close_to_tell": 4}}, "r²SCAN against HSE06": {"on_each_atom's_sign": {"agree": 5, "disagree": 0}, "on_each_pair's_order": {"agree": 6, "disagree": 0, "too_close_to_tell": 4}, "mean_difference": -0.062, "mean_absolute_difference_as_percent_of_the_mean_size": 8.2, "mean_absolute_difference_in_changes_between_atoms_as_percent_of_their_mean_size": 23.1}, "PBEsol against HSE06": {"on_each_atom's_sign": {"agree": 5, "disagree": 0}, "on_each_pair's_order": {"agree": 6, "disagree": 0, "too_close_to_tell": 4}, "mean_difference": -0.12, "mean_absolute_difference_as_percent_of_the_mean_size": 15.9, "mean_absolute_difference_in_changes_between_atoms_as_percent_of_their_mean_size": 36.5}}, "median minutes for one hole on 32 CPUs, with each functional starting from the last one's orbitals": {"PBEsol": 6.9, "r²SCAN": 8.4, "HSE06": 48.6}, "run_times": ["single points of the ground state in VASP, in PBEsol, then r²SCAN, then HSE06, 3 runs (261 to 262 atoms): 4,836 to 7,797 s each on 32 vCPUs (AMD EPYC).", "single points with a core hole in VASP, in PBEsol, then r²SCAN, then HSE06, 13 runs (261 to 262 atoms): 3,282 to 5,017 s each on 32 vCPUs (AMD EPYC, Intel Xeon).", "single points with a core hole in VASP, in PBEsol, then r²SCAN, 2 runs (261 atoms): 1,194 to 3,365 s each on 32 vCPUs (AMD EPYC, Intel Xeon)."]}